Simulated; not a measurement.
{"formula": "C3H5CdNO2S", "space_group": "P2_12_12_1", "property": "orbital make-up of the electronic states", "method": {"name": "r²SCAN+rVV10, with Löwdin's projections of the states", "program": "our DFT code", "known_error": "In our tests on 61 crystals, our DFT code and VASP agreed within 0.05 eV on a centre and 1 point on a share nine times in ten, but another choice of orbitals often changes a share by 10 to 60% of itself, and typically moves a centre by 0.1 eV, or by 0.3 for an early metal's d and 0.7 for a metal's p."}, "notes": ["Our DFT code projects the states on free atoms' orbitals, made orthogonal by Löwdin's method, and our own script averages over energy, so counts and shares are approximate.", "A shell's centre is the mean energy of the middle 80% of its filled states, over all its element's atoms, and its marks are the means around their 10% and 90% points. Its count includes its share of the bonds, so a formally empty shell has one too.", "What a shell has below the lowest energy that is counted, as in the 2s bands of N, O and F, is left out, so its count can be short.", "In our tests against measurement (in arXiv:1505.05245 and arXiv:2007.11150), r²SCAN put the d states of Zn and Cd 1.6 to 3.2 eV too high.", "Energies are from the valence-band top, and states are counted down to −12 eV, or −17 for Cd 4d. A shell may have gaps between its marks, so its centre is a mean and needn't be a level. Weight in a distant band can pull a mark far out, and the centre too.", "The shares of the highest filled and the lowest empty state are means over any states that are degenerate with them. Those within 0.3 eV can differ, since a flatter band nearby can outweigh that state.", "The remaining notes are on the crystal's structure and ground state.", "The gap in r²SCAN+rVV10 is typically 20 to 30% too narrow, by our tests."], "caution": "Some of these results are doubtful; see the notes after them.", "structure": {"cell": {"a": 5.583, "b": 9.466, "c": 9.488}, "sites": [["N", "4a", 0.0506, 0.007, 0.4244], ["H", "4a", 0.0048, 0.3983, 0.4532], ["H", "4a", 0.0158, 0.4659, 0.1667], ["H", "4a", 0.0678, 0.4905, 0.6116], ["H", "4a", 0.1466, 0.6979, 0.0739], ["H", "4a", 0.1955, 0.065, 0.3944], ["Cd", "4a", 0.1472, 0.8374, 0.5919], ["C", "4a", 0.0476, 0.6429, 0.8623], ["C", "4a", 0.1251, 0.6011, 0.0115], ["C", "4a", 0.1302, 0.4696, 0.5048], ["O", "4a", 0.1128, 0.0737, 0.6987], ["O", "4a", 0.1647, 0.745, 0.8099], ["S", "4a", 0.1305, 0.6351, 0.4042]], "relaxed_in": "r²SCAN+rVV10", "starting_structure": "a measured one from the Crystallography Open Database"}, "values": {"filled_shells": {"N 2p": {"electrons_per_atom": 4.0, "centre_eV": -5.45, "lower_mark_eV": -8.5, "upper_mark_eV": -1.4}, "H 1s": {"electrons_per_atom": 0.6, "centre_eV": -6.1, "lower_mark_eV": -9.4, "upper_mark_eV": -2.3}, "Cd 4d": {"electrons_per_atom": 10.0, "centre_eV": -7.1, "lower_mark_eV": -7.9, "upper_mark_eV": -6.1}, "C 2p": {"electrons_per_atom": 2.4, "centre_eV": -5.76, "lower_mark_eV": -9.1, "upper_mark_eV": -2.6}, "O 2p": {"electrons_per_atom": 4.8, "centre_eV": -3.81, "lower_mark_eV": -7.9, "upper_mark_eV": -1.4}, "S 3p": {"electrons_per_atom": 4.7, "centre_eV": -1.88, "lower_mark_eV": -5.4, "upper_mark_eV": -0.3}}, "shares_within_0.3_eV_of_the_valence_band_top_percent": {"S 3p": 74, "O 2p": 8, "Cd 4d": 5, "C 2p": 4, "N 2p": 4, "H 1s": 3, "the rest": 3}, "shares_within_0.3_eV_of_the_conduction_band_bottom_percent": {"S 3p": 8, "H 1s": 7, "O 2p": 6, "C 2p": 6, "N 2p": 3, "the rest": 70}, "shares_of_the_highest_filled_state_percent": {"S 3p": 74, "O 2p": 8, "C 2p": 5, "Cd 4d": 5, "N 2p": 4, "H 1s": 2, "the rest": 2}, "shares_of_the_lowest_empty_state_percent": {"S 3p": 6, "O 2p": 6, "H 1s": 6, "C 2p": 4, "N 2p": 3, "the rest": 74}}, "ground_state": {"method": "r²SCAN+rVV10", "program": "our DFT code", "energy_above_hull_meV_per_atom": 152, "magnetic_order": "none"}, "notes_on_the_results": {"notes": ["The rest of the states lies in shells that aren't named, such as most elements' outer s, or in no orbital, as between the atoms. At the conduction-band bottom it is so large that the named shells are a poor description. Most metals' empty p shells aren't projected on, so their neighbours' counts and shares take in part of that weight."]}, "run_times": {"this_property": ["Our DFT code, r²SCAN+rVV10 single point with density of states (52 atoms, 45 k-points, 360-point k-mesh for the density of states): 2.2 min on 16 vCPUs (AMD EPYC)."]}}